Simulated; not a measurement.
{"formula": "LiCoO2", "space_group": "R-3m", "property": "relaxed structure and formation energy", "method": {"name": "r²SCAN+U (U = 2.3 eV on Co)", "program": "dft", "known_error": "On oxides and halides with a U in our tests, it missed measured formation enthalpies by 0.03 eV per atom and volumes by 1% on average. Its competing phases and elements may have used any of our builds. Put on one zero, their energies agreed within 0.13 meV per atom in nine of ten, but about one magnetic run in fifty ended in another state."}, "notes": ["A learned potential took the relaxation's first steps, and DFT finished it. No distortion of lower symmetry was looked for, except any that an order of spins or orbitals brings, so the crystal may be unstable against one.", "The hull is built from a list of measured and predicted phases of these elements, in the same method. Most of those were relaxed by a learned potential and then loosely by DFT, which in a few left the potential's cell as it was.", "The energies of the metals with a U, and of O₂, F₂ and Cl₂, each have a shift that is fitted to measured formation enthalpies.", "The formation energy is relative to bcc Li, Co's fitted energy and O₂'s fitted energy.", "In a compound of low-spin Fe, Co or Ni without moments, the gap in r²SCAN+U can be too wide as well as too narrow."], "structure": {"cell": {"a": 2.807, "c": 14.002}, "sites": [["Li", "3a", 0, 0, 0], ["Co", "3b", 0, 0, 0.5], ["O", "6c", 0, 0, 0.2398]], "relaxed_in": "r²SCAN+U (U = 2.3 eV on Co)", "before_relaxation": {"source": "a measured one from the Crystallography Open Database", "space_group": "R-3m", "cell": {"a": 2.815, "c": 14.052}, "sites": [["Li", "3a", 0, 0, 0], ["Co", "3b", 0, 0, 0.5], ["O", "6c", 0, 0, 0.2397]]}}, "values": {"formation_energy_eV_per_atom": -1.699, "energy_above_hull_meV_per_atom": 0, "band_gap_eV": 2.86, "gap_is_direct": false, "least_direct_gap_eV": 2.95, "density_g_per_cm3": 5.1, "volume_Å3_per_atom": 7.96, "magnetic_order": "none", "dimensions_of_bonding": 3, "is_polar": false, "nearest_neighbours_Å": {"Co–O": 1.92, "Li–O": 2.08}, "neighbours": {"Li": "6 O at 2.08 Å [LiO₆ octahedron, angles 85 to 95°]", "Co": "6 O at 1.92 Å [CoO₆ octahedron, angles 86 to 94°]", "O": "3 Co at 1.92 Å and 3 Li at 2.08 Å"}, "shortest_distances_of_other_pairs_Å": {"Li–Li": 2.81, "Co–Co": 2.81, "Li–Co": 2.84}, "lowest_mixture_of_other_formulas": [{"formula": "Li9Co7O16", "space_group": "R-3m", "share_of_atoms": 0.667, "formation_energy_eV_per_atom": -1.688, "structure_is_from": "the Materials Project"}, {"formula": "Li3Co5O8", "space_group": "R-3m", "share_of_atoms": 0.333, "formation_energy_eV_per_atom": -1.548, "structure_is_by_analogy": true}], "energy_above_that_mixture_meV_per_atom": -58}, "measured": ["Measured at 298 K: a = 2.815 Å and c = 14.052 Å (Lin et al., Crystal Growth & Design, 2012; COD 4505482). The relaxed volume is 0.9% smaller. In the measured cell, the relaxed fractional coordinates put every atom within 0.01 Å of its measured place.", "The measured enthalpy of formation is −1.757 eV per atom, at 298 K, by oxide melt drop solution calorimetry, taken here to be of the form with space group R-3m (quoted by Masoumi, thesis, 2019).", "Measurements find no magnetic order, by magnetic susceptibility, on a polycrystal (Motohashi et al., arXiv:0801.2607, 2008).", "The measured bulk modulus is 149 GPa (quoted by Garg et al., Crystals, 2019).", "The measured isotropic shear modulus is about 80 GPa, at 95% of full density, by pulse-echo ultrasound, on a textured polycrystal (Cheng et al., Journal of Asian Ceramic Societies, 2017).", "The measured isotropic Young's modulus is about 198 GPa, at 95% of full density, by pulse-echo ultrasound, on a textured polycrystal (Cheng et al., Journal of Asian Ceramic Societies, 2017).", "The measured isotropic Poisson's ratio is 0.24, by pulse-echo ultrasound, on a textured polycrystal (Cheng et al., Journal of Asian Ceramic Societies, 2017).", "The measured longitudinal speed of sound is about 6.96 km/s, at 95% of full density, by pulse-echo ultrasound, on a textured polycrystal (Cheng et al., Journal of Asian Ceramic Societies, 2017).", "The measured transverse speed of sound is about 4.09 km/s, at 95% of full density, by pulse-echo ultrasound, on a textured polycrystal (Cheng et al., Journal of Asian Ceramic Societies, 2017).", "The measured linear thermal expansion is about 13 × 10⁻⁶/K, from 323 to 673 K, by dilatometry, on a textured polycrystal (Cheng et al., Journal of Asian Ceramic Societies, 2017). Expansion usually quickens as a crystal warms, so a value that takes in higher temperatures tends to lie above the one at 300 K.", "The measured quadrupole coupling of its O atoms is 1.47 MHz, for ¹⁷O, at room temperature, by magic-angle-spinning NMR, on a powder (Geng et al., Chemical Communications, 2019).", "The measured voltage against the metal of its Li atoms is about 3.9 V, from Li₀.₉₅CoO₂ to Li₀.₇₅CoO₂, at room temperature, by cyclic voltammetry, on a polycrystalline film (Bumberger et al., Chemistry of Materials, 2022).", "A measured enthalpy of formation is usually for about 298 K, and from the elements in their standard states. It includes zero-point motion and the heat that the compound and its elements take up from 0 K, which a calculated formation energy leaves out.", "A measured gap includes the effects of vibrations and of spin–orbit coupling, which usually narrow it, and an optical one is lower again by the exciton's binding. Where the gap is indirect, a value that isn't said to be direct or indirect may be the lowest direct gap.", "Measured: density 5.05 g/cm³ (layered rhombohedral).", "Measured: formation enthalpy -679.6 kJ/mol (powder, 300 K).", "Measured: formation enthalpy -679.6 kJ/mol, or -1.761 eV/atom (powder, 300 K).", "Measured: volume 8.04 Å³/atom (298 K, diffraction).", "Measured: volume 8.06 Å³/atom (diffraction)."], "notes_on_the_results": {"notes": ["Through its 6 O, Li shares edges with 6 Li and 6 Co, and corners with 6 Co. Through its 6 O, Co shares edges with 6 Li and 6 Co, and corners with 6 Li.", "Another structure of this formula, one from the Materials Project in space group Fd-3m, lies 2 meV per atom above the crystal, which counts as a tie, and has nearly the same volume.", "The relaxed crystal is itself among the listed phases, one from the Materials Project, and the Materials Project or the COD lists a sample in its space group.", "No lower state came from starting with parallel or opposed spins.", "Occupations of the d shells' natural orbitals, out of 1 for each spin, with U = 2.3 eV on Co: Co, 1.00 × 3, 0.33 × 2 in both spins.", "A run that starts from free atoms' orbitals, with high parallel spins, ends instead in a metal with moments of 1.9 μB. That lies 238 meV per atom above the lowest state that a search of the orbitals finds, with both on a starting guess that a learned potential had relaxed and DFT hadn't.", "The band gap is indirect, from a point near k = (0.16, 0.01, 1.37) to a point near k = (0.27, 0, 1.14). At their nearest, the two edges' k-points lie 0.27 Å⁻¹ apart. The least direct gap lies at a point near k = (0.23, 0, 1.17). Here k is in the reciprocal axes of the conventional cell."]}, "run_times": {"relaxation_and_ground_state": ["r²SCAN+U single point, 16 runs: from 4 s (4 atoms, 1,323 k-points) to 26 s (8 atoms, 250 k-points, spin-polarised, light settings) on 4 vCPUs (Intel Xeon), summing to 3.6 min.", "r²SCAN+U search for the lowest filling of the orbitals, 2 runs (4 atoms, spin-polarised, light settings): 33 s (108 k-points) and 2.5 min (64 k-points) on 4 vCPUs (Intel Xeon).", "r²SCAN+U relaxation (4 atoms, 256 k-points, 7 steps): 15 s on 4 vCPUs (Intel Xeon).", "r²SCAN+U single point (4 atoms, 256 k-points, spin-polarised): 7 s on 4 vCPUs (Intel Xeon).", "r²SCAN+U single point with band energies, 3 runs (4 atoms, 1,323 k-points): from 3 s (bands at 32 k-points) to 13 s (bands at 182 k-points) on 4 vCPUs (Intel Xeon), summing to 25 s.", "Together these used 30 vCPU-minutes."]}}